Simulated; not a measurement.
{"formula": "Ac3PtO6", "space_group": "P2/m", "property": "band gap", "method": {"name": "HSE06, without phonons or spin–orbit coupling", "program": "dft", "known_error": "In our one test on a magnet of a 4d or 5d metal HSE06's gap was about 2 eV wider than the measured one, and in 44 magnetic insulators of 3d metals it missed by 0.7 eV on average."}, "notes": ["Whether the gap is direct is judged in the zone of the magnetic cell, which is twice as large as the crystal's primitive cell and folds its bands.", "Spin–orbit coupling, which is left out, may change this gap.", "The remaining notes are on the crystal's structure and ground state.", "The magnetic orders were compared without spin–orbit coupling, which is strong on Pt, and can change which is lowest.", "r²SCAN can choose the wrong magnetic order, or give one to a crystal that really has none."], "caution": "Some of these results are doubtful; see the notes after them.", "structure": {"cell": {"a": 4.193, "b": 5.818, "c": 7.116, "beta": 103.83}, "sites": [["Pt", "1a", 0, 0, 0], ["Ac", "1c", 0, 0, 0.5], ["Ac", "2n", 0.3833, 0.5, 0.2201], ["O", "2l", 0.5, 0.2538, 0.5], ["O", "4o", 0.1346, 0.2448, 0.8399]], "relaxed_in": "r²SCAN", "starting_structure": "a guess, made by putting other elements into another crystal's structure, and relaxing or resizing it with learned potentials"}, "values": {"band_gap_eV": 1.57, "gap_type": "indirect", "least_direct_gap_eV": 1.64, "band_gap_with_spin_orbit_eV": null, "sizes_of_the_largest_moments_within_atomic_spheres_μB": {"Pt": 0.47}}, "ground_state": {"method": "r²SCAN", "program": "dft", "energy_above_hull_meV_per_atom": 0, "band_gap_eV": 0.35, "band_gap_with_spin_orbit_eV": 0.3, "magnetic_order": "antiferromagnetic"}, "notes_on_the_results": {"notes": ["HSE06 can hold up moments and open a false gap in a compound of a 4d or 5d metal that is really a metal, as many ruthenates and molybdates are.", "HSE06 with spin–orbit coupling isn't set up here for magnets. The change that the coupling makes in r²SCAN would leave a gap of 1.52 eV, but what it does to this partly filled shell there needn't hold in HSE06."]}, "run_times": {"this_property": ["HSE06 single point with band energies (20 atoms, 12 k-points, bands at 4 k-points, spin-polarised): 54 s on 32 vCPUs (Intel Xeon)."]}}